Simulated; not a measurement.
{"formula": "AgSbTeO6", "space_group": "P-31c", "property": "surface energy and band edges", "of": {"face": "(1 1 -2 4)", "termination": "O, with AgSbTeO4 at 0.32 Å beneath it as cut"}, "method": {"name": "r²SCAN on a slab, with HSE06 for the band edges that are marked so", "program": "dft", "known_error": "In our tests on ten faces, ionisation energies were on average 0.4 eV off in HSE06 and 0.8 in r²SCAN, and up to 1.1 and 1.7 too low (MgO), and seven faces' affinities 0.3 and 0.4 eV off on average, and up to 0.9 and 1.2; the surface energy is untested."}, "notes": ["The cut breaks 6.0 Ag–O (2.49 Å), 3.0 Sb–O (2.00 Å) and 3.0 Te–O (1.95 Å) bonds per nm², for the two new faces together.", "The slab is bare and stoichiometric. A learned potential (PET-OMat) chose its cut and starting positions, from which r²SCAN relaxed it, with its middle held. A reconstruction may have been missed.", "The values leave out spin–orbit coupling.", "The remaining notes are on the crystal's structure and ground state.", "r²SCAN puts Cu's and Ag's filled d levels too high, so such a compound's gap is typically 0.8 to 1.5 eV too narrow, and can close."], "caution": "Some of these results are doubtful; see the notes after them.", "values": {"surface_energy_J_per_m2": 0.9, "ionisation_energy_eV": 6.19, "electron_affinity_eV": 5.49, "ionisation_energy_hse06_eV": 7.08, "electron_affinity_hse06_eV": 5.18, "gap_at_face_eV": 0.7, "tensile_surface_stress_averaged_over_directions_N_per_m": 0.4, "outer_atoms_move_out_from_slab_middle_A": {"O": 0.27}}, "structure": {"cell": {"a": 5.25, "c": 10.4}, "sites": [["Ag", "2b", 0, 0, 0], ["Sb", "2c", "1/3", "2/3", 0.25], ["Te", "2d", "2/3", "1/3", 0.25], ["O", "12i", 0.0082, 0.3812, 0.6455]], "relaxed_in": "r²SCAN", "starting_structure": "a calculated one from the Alexandria database", "slab": {"atoms": 162, "thickness_A": 16.6, "surface_cell": {"a": 9.09, "b": 14.78, "gamma": 90.0}}}, "ground_state": {"method": "r²SCAN", "program": "dft", "energy_above_hull_meV_per_atom": 0, "magnetic_order": "none"}, "notes_on_the_results": {"notes": ["Relaxing moves Ag atoms by up to 1.4 Å, so the values are of a face that has rearranged, and may no longer end as it was cut."]}, "run_times": {"this_property": ["The learned potential PET-OMat, first guess at the structure, which DFT may not use (18 atoms): 9 s on 4 vCPUs (Intel Xeon).", "The learned potential PET-OMat, screening and relaxations of candidate slabs, 3 runs (at most 128 atoms): from 2.8 min (1 face) to 7.8 min (13 faces) on 16 vCPUs, summing to 14 min.", "r²SCAN relaxation in a fixed cell (36 atoms, 15 k-points, cell with vacuum, 5 steps): 4 s on one H100 GPU.", "r²SCAN relaxation in a fixed cell, 5 runs (cell with vacuum): from 45 s (72 atoms, 15 k-points, 5 steps) to 3.4 min (162 atoms, 6 k-points, 6 steps) on 16 vCPUs (Intel Xeon), summing to 9.1 min.", "r²SCAN single point (36 atoms, 24 k-points, cell with vacuum): 3 s on one H100 GPU.", "r²SCAN single point, 2 runs: 44 s (18 atoms, 180 k-points) and 67 s (36 atoms, 96 k-points) on 4 vCPUs (Intel Xeon).", "r²SCAN single point, 9 runs: from 20 s (36 atoms, 8 k-points, cell with vacuum) to 3.2 min (162 atoms, 8 k-points, cell with vacuum) on 16 vCPUs (Intel Xeon), summing to 11 min.", "r²SCAN single point with band energies, 3 runs (cell with vacuum): from 2.1 min (72 atoms, 24 k-points, bands at 22 k-points) to 5.4 min (162 atoms, 8 k-points, bands at 12 k-points) on 16 vCPUs (Intel Xeon), summing to 11 min.", "r²SCAN single point with band energies, 2 runs (18 atoms, 75 k-points, bands at 1 k-point): 9 s each on 4 vCPUs (Intel Xeon).", "HSE06 single point with band energies (18 atoms, 75 k-points, bands at 3 k-points): 39 s on 16 vCPUs (AMD EPYC).", "HSE06 single point, 3 runs (cell with vacuum): from 87 s (36 atoms, 8 k-points) to 6.3 min (108 atoms, 4 k-points) on 16 vCPUs (Intel Xeon), summing to 11 min.", "Together these used 15 vCPU-hours and 7 s of an H100.", "These runs were for 3 cuts of its faces together."]}}